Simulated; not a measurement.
{"formula": "Ba6RhPdAu2", "space_group": "R3", "property": "Mössbauer parameters", "of": {"nucleus": "197Au"}, "method": {"name": "r²SCAN", "program": "dft", "known_error": "Those of linear gold(I) were 11 to 38% too small, and those of square-planar gold(III) up to 1.9 mm/s off, most of all where the measured one is near zero."}, "notes": ["Spin–orbit coupling is left out, which can move the gradients at and beside Au. In our tests it moved some heavy elements' by next to nothing, and Bi's in Bi₂Se₃ by over half.", "The line was fitted to shifts from −1.47 to +2.45 mm/s, so one outside that range may be further off."], "values": {"sites": {"Au1": {"isomer_shift_mm_per_s": null, "quadrupole_splitting_mm_per_s": -0.6, "Vzz_1e21_V_per_m2": -5.68, "asymmetry": 0, "Vzz_axis": "along c"}, "Au2": {"isomer_shift_mm_per_s": null, "quadrupole_splitting_mm_per_s": -0.69, "Vzz_1e21_V_per_m2": -6.47, "asymmetry": 0, "Vzz_axis": "along c"}}}, "structure": {"cell": {"a": 7.965, "c": 22.399}, "sites": [["Ba", "9b", 0.0054, 0.3615, 0], ["Ba", "9b", 0.0312, 0.6855, 0.837], ["Rh", "3a", 0, 0, 0.256], ["Pd", "3a", 0, 0, 0.7542], ["Au", "3a", 0, 0, 0.0738], ["Au", "3a", 0, 0, 0.5765]], "relaxed_in": "r²SCAN", "starting_structure": "a calculated one from the Alexandria database"}, "ground_state": {"method": "r²SCAN", "program": "dft", "energy_above_hull_meV_per_atom": 45, "magnetic_order": "none"}, "notes_on_the_results": {"notes": ["The parameters are for atoms at rest. Velocities are for the γ ray of 77.3 keV. The splitting has the sign of eQVzz, for the ground level's tabulated quadrupole moment Q of +547 mb (Stone, IAEA, INDC(NDS)-0833, 2021). A site's number counts its element's sites in the structure's order.", "At Au1 the isomer shift comes out as +8.71 mm/s.", "At Au2 the isomer shift comes out as +8.79 mm/s.", "By Löwdin's projections in the DFT code, Au1's d orbitals hold 9.72 electrons, and dxy + dx²−y² − (dxz + dyz)/2 − dz² is 0.00, with z along the axis of Vzz; Au2's d orbitals hold 9.72 electrons, and dxy + dx²−y² − (dxz + dyz)/2 − dz² is 0.00, with z along the axis of Vzz. These counts move charge from anions to cations, so they compare only between sites with like neighbours, and to about 0.03 electron. A positive imbalance makes Vzz more positive, but uneven p orbitals, which aren't counted, often outweigh it.", "The isomer shift is against a source in Pt, from the density at the nucleus by a straight line that is fitted to the measured shifts of 12 sites. It misses those by nearly a fifth of their range, so the shift isn't given as a value."]}, "run_times": {"this_property": ["r²SCAN single point with electric field gradients (10 atoms, 11×11×11 k-mesh): 77 s on 16 vCPUs (Intel Xeon).", "r²SCAN single point with electric field gradients on a coarser k-mesh as a check (10 atoms, 448 k-points): 70 s on 4 vCPUs (Intel Xeon).", "r²SCAN single point (10 atoms, 245 k-points): 24 s on 16 vCPUs (AMD EPYC).", "Together these used 32 vCPU-minutes."]}}